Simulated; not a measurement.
{"film": "amorphous Si₂N₂O", "guest": "Be", "method": "Plane-wave PAW DFT in our DFT code, at Γ, in fixed periodic cells with one added atom of the guest. Many starts were proposed by a learned potential, and r²SCAN found every structure here, with a cutoff of 330 eV, coarse grids and a held total spin. Energies are single points at those structures, with a free spin and the program's search for lower electronic states, in r²SCAN, r²SCAN+rVV10 and PBEsol at 570 eV, and in HSE06 and DD-PBE0 at 510 eV. (The cutoffs are smooth, and the program's warnings quote their upper ends, 10% higher.) Another method may prefer another site, spin or path than r²SCAN's. DD-PBE0 is PBE0 with 1/ε∞ of exact exchange, here 0.3. A full shell with a wide gap was tested for a magnetic state only in r²SCAN. There is no spin–orbit coupling, and no thermal or zero-point term. A cell's highest filled and lowest empty Kohn–Sham levels are given where they lie at the guest, shifted for its images, which can put them outside the gap.", "cells": "The film is modelled by 6 periodic cells, with no surface, which were chosen from 32 for a low energy, a wide gap and few dangling bonds. First the learned potential PET-MAD-S 1.6 quenched 1 from the melt at a median rate of about 60 K/ps, with springs to keep hot anions from pairing; learned NEP potentials quenched 5 from the melt at a median rate of about 4 K/ps and a chosen density, with springs against gas molecules, and the learned PET-MAD-S 1.6 annealed those. r²SCAN, in an earlier build of our DFT code, then aged each by keeping whichever of over 100 local disturbances lowered it, and r²SCAN+rVV10 relaxed it to zero stress. This record uses 3 of them.", "check_against_measurements": "We found no measured energy of solution or charge level to check these against. Ten ions' bonds in silica, two silicate glasses and As₂Se₃ were a mean of 3.7% from those in X-ray absorption, and mostly too long, which missed our mark of 3%. The measured ions have compensating charges nearby, which these lack, and six are in a glass of another composition.", "known_errors": "Cells scatter by a median 0.14 eV, and in 10 trials another seed's first search moved the stablest energy by a mean of 0.15 eV (each about 6% of a typical one), and at worst by 0.65 eV. In cells four times as large, 9 energies at charge +1 moved by a mean of 0.02 eV (about 1%), 16 at +2 by 0.10 eV (2%), and 10 at higher charges by 0.25 eV (5%), and at worst by 0.53 eV. About a tenth of charged sites have a potential that is centred away from the guest, and can be further off. VASP's r²SCAN, at the same structures, differed from 21 energies of solution by a mean of 0.04 eV (1.5%). A search twice as hard found a site over 0.1 eV lower for 16 of 81 charges, and ended that much higher for 3. Real films have rarer and deeper sites, and other defects, than a few small cells do, and their density may differ.", "film_alone": {"atoms_in_a_cell": {"N": 44, "O": 22, "Si": 44}, "density_g_per_cm3": 2.84, "r²SCAN_permittivity_at_Γ_as_a_median_of_three_cells": {"static": 6.3, "optical": 3.3}, "gap_at_Γ_eV": {"r²SCAN": 3.74, "r²SCAN+rVV10": 3.68, "PBEsol": 3.19, "HSE06": 4.68, "DD-PBE0": 5.89}, "flaws_summed_over_these_cells": {"O with 3 bonds": 1, "Si with 5 bonds": 1, "N with 4 bonds": 1, "N with 2 bonds": 1}}, "definitions": "An energy of solution is that of moving one atom from its own crystal (hcp Be, relaxed in each semilocal method on a dense mesh), or from the vacuum, to the lowest site found in a cell. Any electrons go to or from the middle of that method's gap. A real contact sets another Fermi level, and each eV higher adds the charge × 1 eV, so a negative energy needn't mean that the metal dissolves. A charge is the whole cell's, and needn't be the guest's oxidation state. Its images are corrected by Kumagai and Oba's scheme. Charges from 0 to +2 were tried. A learned potential relaxed over 100 starts in a cell, in its voids and its bonds, and at each charge r²SCAN relaxed the lowest few and some others. The guest replaces no atom, so a slow reaction with the film could end lower. A charge has values only if r²SCAN leaves no loose electron, hole or spin in the film in at least half of the cells, though the film's own bonds may take up or give a pair of electrons. A level under 0 or over the gap lies in a band. Two of the film's atoms count as bonded up to 0.33 Å over their covalent radii's sum, unless both are Si, Ge, B or P and they share two or more N, O or C neighbours. A bond is listed as broken or made only if their distance also changes by over 0.5 Å, and a metal's contacts with metals, Si or Ge aren't listed.", "stablest_charge_at_mid-gap": {"r²SCAN": "0", "r²SCAN+rVV10": "0", "PBEsol": "0", "HSE06": "0", "DD-PBE0": "0"}, "its_mean_energy_of_solution_eV": {"from_its_crystal": {"r²SCAN": -1.05, "r²SCAN+rVV10": -1.12, "PBEsol": -0.96}, "from_the_free_atom": {"r²SCAN": -4.85, "r²SCAN+rVV10": -5.01, "PBEsol": -4.94, "HSE06": -4.7, "DD-PBE0": -4.71}}, "mean_charge_levels_over_the_valence_edge_eV": {"r²SCAN": {"+2/0": 1.01}, "r²SCAN+rVV10": {"+2/0": 1.0}, "PBEsol": {"+2/0": 0.86}, "HSE06": {"+2/0": 1.66}, "DD-PBE0": {"+2/0": 2.3}}, "methods_agree_on": {"the_stablest_charge": true, "the_sign_from_its_crystal": true, "the_sign_from_the_free_atom": true}, "by_charge": {"0": {"mean_from_its_crystal_eV": {"r²SCAN": -1.05, "r²SCAN+rVV10": -1.12, "PBEsol": -0.96}, "mean_from_the_free_atom_eV": {"r²SCAN": -4.85, "r²SCAN+rVV10": -5.01, "PBEsol": -4.94, "HSE06": -4.7, "DD-PBE0": -4.71}, "r²SCAN_lowest_sites": {"cell 1": {"from_its_crystal_eV": 0.33, "film's_bonds_changed": {"broken": {"Si–O": 1}}, "neighbours_Å": "O 1.50, O 1.63, Si 2.17", "guest's_Bader_charge_e": 1.68, "cell's_moment_μB": 0, "atoms_within_3.6_Å_of_the_guest_xyz": "O 1.07 -0.21 1.02; O 0.67 1.01 -1.10; Si -2.07 0.02 0.63; Si 0.69 0.75 2.25; Si 1.62 1.87 0.04; N 0.69 2.32 1.47; Si -0.23 1.89 -2.22; N -2.29 -1.68 0.79; O -0.67 0.30 3.01; N -2.94 0.60 -0.83; N -1.88 -1.61 -2.01; Si -2.38 -0.02 -2.27; N -1.23 2.81 -1.20; N 3.14 1.15 0.16; N -1.18 0.82 -3.15"}, "cell 2": {"from_its_crystal_eV": -1.67, "film's_bonds_changed": {"broken": {"Si–N": 1, "Si–O": 3}, "made": {"Si–N": 1, "Si–Si": 1}}, "neighbours_Å": "O 1.53, O 1.62, N 1.64", "cell's_moment_μB": 0, "atoms_within_3.6_Å_of_the_guest_xyz": "O -0.53 -0.39 1.39; O -0.52 0.45 -1.47; N 1.62 -0.18 -0.17; Si 0.10 -0.21 -2.78; Si 2.35 0.71 -1.34; Si 2.72 -0.60 1.04; O 0.57 -1.70 -2.38; Si -0.78 -1.63 2.39; N 0.41 -3.19 0.06; O 2.36 0.29 2.35; N 1.97 2.41 -1.40; Si 1.13 -2.93 -1.48; N -3.18 1.25 -0.79"}, "cell 3": {"from_its_crystal_eV": -1.82, "film's_bonds_changed": {"broken": {"Si–N": 5, "Si–O": 1}, "made": {"Si–N": 4, "Si–Si": 1}}, "neighbours_Å": "O 1.47, N 1.56, N 1.59", "guest's_Bader_charge_e": 1.74, "cell's_moment_μB": 0, "atoms_within_3.6_Å_of_the_guest_xyz": "O -0.36 0.88 1.12; N 1.53 -0.23 -0.26; N -1.20 -0.58 -0.86; O -0.52 -2.51 0.81; Si 1.91 -0.38 -1.89; Si -2.23 0.47 -1.72; Si 2.78 0.02 0.82; Si -1.46 -1.65 1.90; Si -0.50 1.71 2.44; O 0.72 -0.38 -3.04; Si -2.05 -1.93 -1.41; O 0.64 2.58 -2.03; N -0.42 -1.12 3.14; O -1.47 3.01 -0.50"}}}, "+1": {"mean_from_its_crystal_eV": {"r²SCAN": 0.32, "r²SCAN+rVV10": 0.22, "PBEsol": 0.31}, "mean_from_the_free_atom_eV": {"r²SCAN": -3.47, "r²SCAN+rVV10": -3.67, "PBEsol": -3.67, "HSE06": -3.41, "DD-PBE0": -3.44}, "r²SCAN_lowest_sites": {"cell 1": {"from_its_crystal_eV": 0.39, "charge_correction_in_that_eV": 0.3, "film's_bonds_changed": {"broken": {"Si–O": 1}}, "neighbours_Å": "O 1.50, O 1.69, N 1.76", "guest's_Bader_charge_e": 1.76, "cell's_moment_μB": 1.0, "guest's_Hirshfeld_moment_μB": 0.01, "highest_filled_level": {"over_the_film's_valence_edge_eV": 0.87, "share_on_the_guest": 0.01}, "atoms_within_3.6_Å_of_the_guest_xyz": "O 0.97 1.14 -0.01; O 0.27 -1.60 0.49; N -1.68 0.29 -0.44; Si -0.92 -2.58 -0.31; Si 0.83 2.50 0.85; Si -1.80 2.10 -0.51; N -0.91 -1.82 -1.94; O -0.50 2.24 1.77; Si -2.06 -0.52 -2.03; Si 1.08 -2.31 1.86; Si -3.10 -0.67 0.13; N -2.40 -2.19 0.64; O 0.53 -1.52 3.19"}, "cell 2": {"from_its_crystal_eV": 0.01, "charge_correction_in_that_eV": 0.35, "film's_bonds_changed": {"broken": {"Si–O": 2}}, "neighbours_Å": "O 1.48, O 1.70, N 1.74", "guest's_Bader_charge_e": 1.76, "cell's_moment_μB": 1.0, "atoms_within_3.6_Å_of_the_guest_xyz": "O -0.42 -1.39 -0.30; O -0.72 1.38 -0.68; N 1.73 0.04 0.20; N -1.86 1.07 1.76; Si 2.42 0.75 -1.28; Si -0.35 1.49 -2.39; Si 2.27 -1.71 0.09; Si -1.98 2.10 0.34; Si -0.02 -2.71 -1.13; N 1.28 1.03 -2.51; Si 2.42 1.10 1.49; O 1.30 1.01 2.63; N 1.71 -2.56 -1.32; O -2.86 -1.24 -1.78; N -1.27 0.41 -3.33"}, "cell 3": {"from_its_crystal_eV": 0.57, "charge_correction_in_that_eV": 0.3, "film's_bonds_changed": {"broken": {"Si–N": 1}}, "neighbours_Å": "N 1.60, N 1.63, O 1.71, Si 2.50", "guest's_Bader_charge_e": 1.72, "cell's_moment_μB": 1.0, "guest's_Hirshfeld_moment_μB": 0.07, "highest_filled_level": {"over_the_film's_valence_edge_eV": 0.37, "share_on_the_guest": 0.08}, "lowest_empty_level": {"over_the_film's_valence_edge_eV": 2.29, "share_on_the_guest": 0.11}, "atoms_within_3.6_Å_of_the_guest_xyz": "N -1.06 -1.01 -0.65; N 1.49 -0.08 0.65; O -0.35 1.51 -0.72; Si -0.59 0.67 2.33; Si -2.35 -0.88 0.42; Si 2.09 1.47 0.36; Si 0.57 1.42 -2.13; N -2.16 0.44 1.59; Si -1.14 -1.21 -2.33; Si 1.76 -0.91 2.10; N 2.14 1.48 -1.41; Si -0.34 2.96 0.14; N -0.28 0.17 -2.99; N 0.29 -0.65 2.97; N 1.06 2.73 1.07; O 0.11 -2.92 1.22; O -2.42 -2.23 1.36"}}}, "+2": {"mean_from_its_crystal_eV": {"r²SCAN": 0.67, "r²SCAN+rVV10": 0.55, "PBEsol": 0.5}, "mean_from_the_free_atom_eV": {"r²SCAN": -3.12, "r²SCAN+rVV10": -3.33, "PBEsol": -3.48, "HSE06": -3.34, "DD-PBE0": -3.43}, "r²SCAN_lowest_sites": {"cell 1": {"from_its_crystal_eV": 1.11, "charge_correction_in_that_eV": 1.1, "film's_bonds_changed": {"broken": {"Si–O": 1}, "made": {"Si–O": 1}}, "neighbours_Å": "O 1.51, O 1.68, N 1.78", "guest's_Bader_charge_e": 1.77, "cell's_moment_μB": 0, "atoms_within_3.6_Å_of_the_guest_xyz": "O 0.91 1.20 -0.11; O 0.24 -1.55 0.59; N -1.73 0.32 -0.30; N -0.93 -1.78 -1.81; Si -0.95 -2.55 -0.19; O -0.78 2.31 1.23; Si 0.83 2.53 0.79; Si -2.01 2.04 -0.20; Si -2.10 -0.50 -1.92; Si 1.05 -2.26 1.97; Si -3.15 -0.68 0.25; N -2.43 -2.18 0.75; N -1.47 0.39 -3.19; O 1.78 -1.35 -2.79"}, "cell 2": {"from_its_crystal_eV": 0.3, "charge_correction_in_that_eV": 1.09, "film's_bonds_changed": {"broken": {"Si–O": 1}}, "neighbours_Å": "O 1.49, O 1.70, N 1.78", "guest's_Bader_charge_e": 1.76, "cell's_moment_μB": 0, "atoms_within_3.6_Å_of_the_guest_xyz": "O -0.32 -1.42 -0.31; O -0.67 1.36 -0.76; N 1.77 0.13 0.14; N -1.75 1.03 1.69; Si 2.32 0.83 -1.35; Si -1.90 2.08 0.28; Si 2.31 -1.67 0.01; Si -0.35 1.47 -2.49; Si 0.05 -2.71 -1.21; N 1.27 0.95 -2.64; Si 2.49 1.06 1.52; O 1.38 0.92 2.65; N 1.77 -2.48 -1.42; Si -3.31 0.30 1.22; O -2.79 -1.28 -1.84"}, "cell 3": {"from_its_crystal_eV": 0.62, "charge_correction_in_that_eV": 1.14, "film's_bonds_changed": "none", "neighbours_Å": "N 1.59, O 1.61, N 1.76, N 1.91", "guest's_Bader_charge_e": 1.73, "cell's_moment_μB": 0, "atoms_within_3.6_Å_of_the_guest_xyz": "N -0.63 -1.26 -0.73; O -0.04 1.41 -0.77; N 1.40 0.03 1.08; N -1.35 0.28 1.32; Si -1.91 -1.17 0.34; Si 0.05 0.34 2.34; Si 0.95 1.18 -2.13; Si 2.37 1.35 0.43; Si 0.03 2.87 0.08; Si -0.73 -1.47 -2.40; N 0.12 -0.06 -3.01; N 2.49 1.16 -1.32; N 1.39 2.63 1.05; Si 2.09 -1.17 2.19; N 0.62 -1.06 3.07; Si -2.35 1.75 1.53; O 0.49 -3.16 1.17; O -2.01 -2.43 1.38; N -1.40 3.11 0.98; N -3.43 -0.99 -0.42"}}}}, "doubts": ["Some of these results are doubtful; see the notes after them."], "notes_on_the_results": {"doubts": ["No lower charge than the stablest was tried.", "At charge 0 in cell 2, the guest binds to or undoes a flaw of the cell's own (O with 3 bonds, Si with 5 bonds), which may hold some of the charge, and may be rarer in a real film.", "At charge 0 in cell 2, the film ends 0.26 eV lower in r²SCAN once the guest is taken out again, and that gain isn't counted.", "At charge 0 in cell 3, the guest binds to or undoes a flaw of the cell's own (N with 2 bonds), which may hold some of the charge, and may be rarer in a real film.", "At charge +1 in cell 2, the guest binds to or undoes a flaw of the cell's own (O with 3 bonds, Si with 5 bonds), which may hold some of the charge, and may be rarer in a real film.", "At charge +1 in cell 3, the guest binds to or undoes a flaw of the cell's own (N with 2 bonds), which may hold some of the charge, and may be rarer in a real film.", "At charge +2 in cell 2, the guest binds to or undoes a flaw of the cell's own (Si with 5 bonds), which may hold some of the charge, and may be rarer in a real film.", "At charge +2 in cell 3, the guest binds to or undoes a flaw of the cell's own (N with 2 bonds), which may hold some of the charge, and may be rarer in a real film."]}, "run_times": ["the guest's starting places, by geometry alone, 3 runs: 11 s each on 4 vCPUs (AMD EPYC 9755).", "relaxations with a learned potential, and not DFT, 18 runs (111 atoms): 4 to 20 s each on one shared H100.", "relaxations at each charge, in r²SCAN at the searches' cutoff, in our DFT code, 3 runs (111 atoms): 52 to 71 s each on one H100.", "single points in r²SCAN, then r²SCAN+rVV10, then PBEsol, with the search for lower states, in our DFT code, 12 runs (110 to 111 atoms): 54 to 321 s each on 8 vCPUs (AMD EPYC, AMD EPYC 9755).", "single points in HSE06, then DD-PBE0, with the search for lower states, in our DFT code, 3 runs (110 atoms): 12 to 15 s each on one H200.", "relaxations at each charge, in r²SCAN at the searches' cutoff, in our DFT code, 3 runs (111 atoms): 93 to 205 s each on 4 vCPUs (AMD EPYC 9755).", "single points in HSE06, then DD-PBE0, with the search for lower states, in our DFT code, 9 runs (111 atoms): 13 to 37 s each on one H100.", "relaxations of the film with the guest taken out, in r²SCAN at the searches' cutoff, in our DFT code, 3 runs (110 atoms): 193 to 493 s each on 4 vCPUs (AMD EPYC 9755).", "single points in r²SCAN, with the search for lower states, in our DFT code, 3 runs (110 atoms): 32 to 76 s each on 8 vCPUs (AMD EPYC 9755).", "the free atom in r²SCAN, in our DFT code (1 atoms): 161 s on 8 vCPUs (AMD EPYC).", "the free atom in r²SCAN+rVV10, in our DFT code (1 atoms): 165 s on 8 vCPUs (AMD EPYC).", "the free atom in PBEsol, in our DFT code (1 atoms): 28 s on 8 vCPUs (AMD EPYC).", "the free atom in HSE06, in our DFT code (1 atoms): 61 s on 8 vCPUs (AMD EPYC).", "the free atom in DD-PBE0, in our DFT code (1 atoms): 56 s on 8 vCPUs (AMD EPYC).", "the guest's own crystal, relaxed in r²SCAN, in our DFT code (2 atoms): 19 s on 8 vCPUs (AMD EPYC).", "the guest's own crystal, relaxed in r²SCAN+rVV10, in our DFT code (2 atoms): 23 s on 8 vCPUs (AMD EPYC).", "the guest's own crystal, relaxed in PBEsol, in our DFT code (2 atoms): 16 s on 8 vCPUs (AMD EPYC)."]}